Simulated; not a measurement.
{"material": "amorphous Si₅₈Al₄₂ oxynitride with 28% N", "family": "silicate glasses and oxynitrides", "design": {"base": "Si", "second": "Al", "second_percent": 42, "third": null, "third_percent": 0, "fourth": null, "fourth_percent": 0, "nitrogen": 28}, "nominal_atomic_percent": {"Al": 16.34, "N": 17.11, "O": 43.99, "Si": 22.57}, "method": "One cell of this glass, which learned potentials quenched from the melt and DFT then relaxed. One cell's values scatter about the glass's. Springs kept the hot anions from pairing. So fast a quench leaves more disorder than a real glass has, and the composition may really crystallise or unmix. VASP then calculated the cells in r²SCAN+rVV10 at one k-point, without spin. A cell counts as relaxed if no force is over 0.15 eV/Å. A learned potential proposes how the ions follow a strain or a field, and directions in which it slides are pinned. That can leave one cell's modulus a fifth too high. The moduli are Voigt's averages, an upper bound. Neighbours are counted within 1.32 times the cation's usual distance to its three nearest anions, and their means are over the cations. The mean bond length averages each kind of bond's median. The formation energy is from the elements' crystals and molecules, whose runs had their own cutoff and k-meshes, with no correction. The electrons' responses are plain r²SCAN's. The spectrum is of independent electrons on a finer mesh, with the empty bands raised by HSE06's shift. Tauc's line is fitted where α is 30,000 to 200,000 per cm, and no gap is given where it ends well below the cells' lowest transitions. The index is at 633 nm, from ε∞ in a finite field, with that spectrum's dispersion.", "check_against_measurements": {"summary": "Against measurements on dense films and bulk glasses of oxides and oxynitrides, this method's mean error, and its root-mean-square error in a change, were: density 1% low and 5% (45 cases); Young's modulus 18% low and 21% (29 cases); index 1% high and 3% (34 cases); dielectric constant κ 3% low and 37% (76 cases); Tauc gap 13% low and 23% (31 cases, and 1 with no value). Over amorphous materials of all sorts, they were 1% high and 2% for 50 bond lengths, and 1% high and 13% for 53 coordination numbers. No formation energy or thermal conductivity was compared.", "properties": {"density": {"bar": "met", "least_change_taken_as_resolved": "12%"}, "Young's modulus": {"bar": "missed, with an error in a change of 21% (23% among films), against a bar of 11% and 64% for predicting no change", "least_change_taken_as_resolved": "26%"}, "refractive index": {"bar": "missed, with an error in a change of 4.1% among films, against a bar of 3.5% and 19% for predicting no change", "least_change_taken_as_resolved": "7%"}, "dielectric constant κ": {"bar": "missed, with an error in a change of 37% (45% among films), against a bar of 15% and 90% for predicting no change", "least_change_taken_as_resolved": "45%"}, "Tauc gap": {"bar": "missed, with an error in a change of 23%, against a bar of 9% and 39% for predicting no change", "least_change_taken_as_resolved": "26%"}, "mean bond length": {"bar": "missed, with an error in a change of 2.7% among films, against a bar of 2% and 22% for predicting no change", "least_change_taken_as_resolved": "4%"}, "mean coordination number": {"bar": "missed, with an error in a change of 13% (15% among films), against a bar of 10% and 69% for predicting no change", "least_change_taken_as_resolved": "17%"}}}, "atoms_in_the_cell": {"Al": 16, "N": 18, "O": 45, "Si": 24}, "density_g_per_cm3": 2.87, "youngs_modulus_gpa": 135.02, "mean_coordination": 4.15, "mean_bond_length_angstrom": 1.725, "formation_energy_ev_per_atom": -2.441, "static_dielectric_constant": 7.026, "refractive_index": 1.715, "tauc_gap_ev": 5.922, "bulk_modulus_gpa": 90.254, "shear_modulus_gpa": 53.979, "electronic_dielectric_constant": 2.89, "hse06_gap_between_levels_at_gamma_ev": 5.197, "failures": [], "structure_from_the_learned_potential": {"cubic_cell_side_angstrom": 10.654, "positions_angstrom": {"Al": [[8.519, 0.341, 7.53], [5.24, 5.607, 2.252], [3.434, 10.438, 9.405], [8.224, 5.635, 6.773], [8.362, 1.508, 4.606], [9.042, 2.123, 1.154], [4.02, 2.192, 7.268], [9.113, 10.199, 9.948], [0.234, 6.717, 4.088], [6.081, 3.053, 2.091], [0.689, 10.59, 7.93], [0.07, 8.009, 0.774], [6.78, 0.672, 1.161], [6.745, 9.562, 4.683], [8.688, 6.127, 0.097], [2.266, 8.358, 7.169]], "N": [[4.299, 1.241, 8.814], [6.703, 0.732, 4.659], [2.157, 5.272, 9.522], [5.615, 2.967, 6.169], [5.463, 1.846, 0.783], [1.292, 1.028, 6.61], [4.864, 5.998, 9.75], [0.036, 2.108, 1.983], [0.899, 7.308, 7.971], [9.984, 0.765, 8.863], [8.629, 7.261, 7.659], [2.011, 1.143, 3.943], [0.125, 2.832, 4.854], [1.211, 2.596, 9.97], [9.706, 0.409, 3.849], [5.954, 3.449, 9.075], [5.991, 7.247, 2.301], [1.816, 7.727, 0.093]], "O": [[3.576, 8.576, 2.079], [1.74, 6.265, 4.831], [8.327, 7.673, 0.912], [7.179, 1.431, 7.817], [7.883, 9.722, 8.706], [3.638, 7.452, 7.674], [3.945, 1.01, 5.842], [4.009, 6.483, 3.588], [10.257, 8.304, 4.321], [10.142, 9.471, 7.23], [9.014, 4.968, 1.359], [1.061, 4.428, 1.277], [6.739, 5.622, 5.767], [5.18, 8.922, 4.272], [7.368, 9.318, 6.312], [3.693, 5.352, 1.421], [6.069, 7.91, 8.252], [10.389, 6.377, 10.289], [7.961, 8.986, 3.308], [4.219, 8.709, 9.936], [10.333, 4.997, 3.503], [2.198, 9.786, 8.329], [8.43, 0.53, 0.524], [9.221, 2.96, 10.265], [7.982, 4.025, 7.416], [2.751, 3.958, 3.834], [5.747, 4.346, 3.522], [9.206, 1.357, 6.254], [9.596, 5.369, 5.69], [7.572, 2.094, 2.198], [10.563, 3.092, 7.731], [0.242, 6.805, 2.187], [4.61, 2.078, 3.593], [2.731, 10.345, 0.337], [10.062, 8.745, 9.743], [4.153, 5.092, 5.622], [6.144, 4.541, 0.988], [6.445, 9.659, 1.347], [10.27, 9.347, 1.82], [3.658, 3.536, 10.141], [7.535, 5.648, 9.617], [2.763, 3.323, 7.614], [8.266, 3.293, 4.443], [2.384, 9.395, 5.692], [2.7, 2.453, 1.719]], "Si": [[9.673, 9.442, 3.324], [6.195, 4.902, 9.966], [3.541, 5.236, 10.514], [2.999, 2.424, 3.303], [10.064, 8.07, 8.087], [7.186, 8.328, 1.867], [3.055, 5.44, 4.484], [2.267, 3.62, 9.095], [10.3, 2.4, 9.221], [7.44, 8.467, 7.7], [4.675, 7.463, 8.873], [3.021, 8.779, 0.573], [0.044, 2.133, 6.392], [9.638, 4.094, 4.688], [5.658, 4.572, 5.261], [4.934, 2.329, 9.942], [4.658, 7.956, 3.112], [0.312, 1.542, 3.589], [2.332, 0.336, 5.464], [1.262, 2.819, 1.047], [10.493, 5.243, 1.884], [1.227, 6.673, 9.526], [5.356, 1.6, 5.023], [6.833, 2.97, 7.661]]}}, "structure_relaxed_by_dft": {"cubic_cell_side_angstrom": 10.633, "positions_angstrom": {"Al": [[8.488, 0.298, 7.485], [5.215, 5.599, 2.257], [3.428, 10.411, 9.377], [8.208, 5.641, 6.734], [8.347, 1.507, 4.594], [9.019, 2.146, 1.148], [4.007, 2.178, 7.24], [9.105, 10.183, 9.94], [0.163, 6.65, 4.155], [6.057, 3.048, 2.082], [0.689, 10.56, 7.905], [0.075, 7.982, 0.798], [6.774, 0.673, 1.172], [6.737, 9.545, 4.689], [8.674, 6.11, 0.103], [2.253, 8.32, 7.135]], "N": [[4.291, 1.237, 8.784], [6.691, 0.728, 4.635], [2.158, 5.263, 9.488], [5.603, 2.959, 6.151], [5.453, 1.836, 0.782], [1.3, 1.026, 6.592], [4.854, 5.992, 9.735], [0.041, 2.112, 1.969], [0.89, 7.286, 7.95], [9.967, 0.762, 8.839], [8.607, 7.246, 7.637], [2.011, 1.133, 3.923], [0.123, 2.82, 4.841], [1.218, 2.588, 9.936], [9.684, 0.403, 3.84], [5.967, 3.44, 9.062], [5.976, 7.231, 2.322], [1.821, 7.702, 0.11]], "O": [[3.578, 8.588, 2.092], [1.71, 6.244, 4.86], [8.311, 7.648, 0.924], [7.176, 1.423, 7.79], [7.864, 9.69, 8.723], [3.616, 7.424, 7.662], [3.942, 0.998, 5.815], [3.979, 6.475, 3.59], [10.215, 8.27, 4.337], [10.105, 9.455, 7.211], [8.994, 4.942, 1.359], [1.076, 4.431, 1.25], [6.719, 5.631, 5.747], [5.17, 8.897, 4.305], [7.387, 9.36, 6.329], [3.677, 5.348, 1.426], [6.044, 7.891, 8.202], [10.374, 6.363, 10.284], [7.939, 8.961, 3.319], [4.215, 8.697, 9.916], [10.344, 4.936, 3.474], [2.194, 9.752, 8.3], [8.421, 0.545, 0.528], [9.204, 2.969, 10.23], [7.982, 4.027, 7.37], [2.742, 3.951, 3.83], [5.731, 4.343, 3.519], [9.192, 1.34, 6.238], [9.579, 5.43, 5.603], [7.561, 2.105, 2.204], [10.544, 3.098, 7.706], [0.222, 6.791, 2.213], [4.606, 2.081, 3.574], [2.711, 10.334, 0.329], [10.048, 8.722, 9.728], [4.138, 5.086, 5.626], [6.119, 4.538, 0.989], [6.438, 9.638, 1.351], [10.251, 9.328, 1.827], [3.661, 3.53, 10.11], [7.525, 5.644, 9.595], [2.767, 3.325, 7.573], [8.237, 3.295, 4.456], [2.376, 9.363, 5.667], [2.707, 2.452, 1.707]], "Si": [[9.652, 9.412, 3.333], [6.184, 4.897, 9.949], [3.527, 5.228, 10.497], [2.993, 2.421, 3.291], [10.04, 8.052, 8.073], [7.171, 8.306, 1.879], [3.03, 5.434, 4.494], [2.269, 3.617, 9.057], [10.285, 2.395, 9.193], [7.426, 8.454, 7.699], [4.662, 7.444, 8.853], [3.015, 8.769, 0.584], [0.047, 2.124, 6.377], [9.623, 4.081, 4.665], [5.64, 4.565, 5.251], [4.934, 2.315, 9.918], [4.644, 7.944, 3.129], [0.311, 1.532, 3.568], [2.326, 0.328, 5.44], [1.27, 2.819, 1.033], [10.482, 5.232, 1.869], [1.23, 6.664, 9.506], [5.35, 1.599, 4.999], [6.836, 2.966, 7.643]]}}, "run_times": ["melt and quench on the learned potential PET-MAD-S 1.6 (with VASP's single points, to correct its pressure), 6 runs (98 to 103 atoms): 3,475 to 7,009 s each on 4 vCPUs (AMD EPYC, Intel Xeon).", "r²SCAN+rVV10 relaxation in VASP, 6 runs (98 to 103 atoms): 217 to 721 s each on 16 vCPUs (AMD EPYC, Intel Xeon).", "r²SCAN response to a field in VASP, 4 runs (98 to 103 atoms): 490 to 1,828 s each on 16 vCPUs (AMD EPYC, Intel Xeon).", "r²SCAN+rVV10 force constants in VASP, 4 runs (98 to 103 atoms): 412 to 626 s each on 16 vCPUs (AMD EPYC).", "r²SCAN+rVV10 elastic constants in VASP, 6 runs (98 to 103 atoms): 525 to 1,063 s each on 16 vCPUs (AMD EPYC, Intel Xeon).", "HSE06 levels in VASP, 4 runs (98 to 103 atoms): 112 to 265 s each on 16 vCPUs (AMD EPYC, Intel Xeon).", "r²SCAN optical spectrum in VASP, 4 runs (98 to 103 atoms): 319 to 670 s each on 16 vCPUs (AMD EPYC, Intel Xeon)."]}